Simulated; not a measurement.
{"formula": "CuInHfS4", "space_group": "Imma", "property": "point defect", "of": {"defect": "Cu vacancy"}, "method": {"name": "r²SCAN supercell at one k-point, searched from several starting structures in PBEsol, corrected for its size, and set against HSE06's band edges", "program": "VASP 6.6.1, with our DFT code for the band edges and the permittivity, and pydefect 0.10.1 for the correction"}, "notes": ["The remaining notes are on the crystal's structure and ground state.", "r²SCAN puts Cu's and Ag's filled d levels too high, so such a compound's gap is typically 0.6 to 1.1 eV too narrow, and can close."], "caution": "Some of these results are doubtful; see the notes after them.", "values": {"host_band_gap_eV": 1.3, "stable_charges": [0, -1], "transition_levels": [{"charges": "0/-1", "above_valence_band_eV": 0.02, "below_conduction_band_eV": 1.28, "kind": "shallow acceptor"}], "formation_energy_with_fermi_level_at_valence_band_top_eV": {"+1": 1.61, "0": 0.96, "-1": 0.98}, "formation_energy_with_fermi_level_in_mid_gap_eV": 0.33, "growth_for_these_energies": {"favours_the_defect": "most", "chemical_potentials_from_elements_at_0_K_eV": {"Cu": -0.58}, "in_equilibrium_with": ["the phases into which the crystal would decompose, in its place", "solid HfS₂ from the Materials Project", "solid CuInS₂ from the Materials Project", "solid HfS₃ from the Materials Project", "solid CuIn₅S₈ from the Materials Project"]}, "opposite_growth": {"chemical_potentials_from_elements_at_0_K_eV": {"Cu": 0.0}, "in_equilibrium_with": ["the phases into which the crystal would decompose, in its place", "elemental Cu"], "adds_to_formation_energy_eV": 0.58}}, "structure": {"cell": {"a": 7.321, "b": 7.398, "c": 10.643}, "sites": [["Cu", "4e", 0, 0.25, 0.6203], ["In", "4a", 0, 0, 0], ["Hf", "4c", 0.25, 0.25, 0.25], ["S", "8h", 0, 0.0093, 0.2546], ["S", "8i", 0.2469, 0.25, 0.0085]], "relaxed_in": "r²SCAN", "starting_structure": "a calculated one from the Alexandria database"}, "ground_state": {"method": "r²SCAN", "program": "our DFT code", "energy_above_hull_meV_per_atom": 26, "magnetic_order": "none"}, "notes_on_the_results": {"notes": ["Charges from +1 to −1 were calculated, in a supercell of 56 atoms whose images lie 10.4 Å apart. There, at one mean-value k-point, away from Γ, VASP relaxed seven defect structures with PBEsol, and then, with r²SCAN, the best at each charge that the defect held. A relaxation stops, often at its first step in the second functional, once it is predicted to gain under 4 meV more in the first or 8 meV in the second, and that gain is counted. One that runs out of steps may have up to 50 meV left. The size correction (after Kumagai and Oba) uses a static permittivity of 16 to 31 by axis, from our DFT code's perturbation theory with r²SCAN. That functional gives this crystal a direct gap of only 0.54 eV, so the permittivity is a rough one, from a coarse k-mesh that avoids the points of high symmetry.", "Aligned by the mean electrostatic potential, HSE06's valence-band top lies 0.60 eV below r²SCAN's, and its conduction-band bottom 0.14 eV above r²SCAN's, whose gap is 0.56 eV with the supercell's settings. These values leave out spin–orbit coupling, which hardly changes the ground state's gap. Unless it is said below, a deep level stays put while those edges move, so its depth changes by that edge's shift.", "The level (0/−1) is shallow: no deeper state of its hole was found by a search that began in PBEsol, and a hydrogen-like model with a calculated band mass of 0.61 free-electron masses binds it by roughly 0.018 eV. No positive state was found to be stable in the gap (though the crossing (+1/−1) lies only 0.31 eV inside the valence band).", "At a charge of −1, its 4 nearest S (at first 2.31 to 2.34 Å away) move about 0.05 Å outwards.", "At a charge of +1 it or the atoms near it can rearrange, but the best such structure that was found misses being stable by 0.65 eV where it comes nearest: its 4 nearest S (at first 2.31 to 2.34 Å away) move by up to 0.1 Å outwards and 0.5 Å inwards, and two S have formed a bond of 2.12 Å.", "These energies put the crystal 26 meV per atom above its competing phases of other formulas, which is within the functional's error, so it is taken as level with them, which narrows the chemical potentials' range or fixes them.", "With the Fermi level less than 0.31 eV below the conduction-band bottom its energy is below zero, so it would form until it had pushed the Fermi level back."], "on_the_method": {"known_error": "This sort of defect wasn't checked systematically, but donors' levels deeper than 0.1 eV were 0.4 eV from measured ones on average, and anion vacancies' 0.6 eV; formation energies were 0.5 eV off for Schottky and Frenkel pairs, nearly all in halides, and a like calculation of neutral oxygen vacancies was 0.8 eV off."}}, "run_times": {"this_property": ["Our DFT code, r²SCAN single point (14 atoms, 45 k-points): 16 s on 4 vCPUs (Intel Xeon).", "Our DFT code, HSE06 single point (14 atoms, 4×4×4 k-mesh): 1.7 min on 16 vCPUs (Intel Xeon).", "Our DFT code, r²SCAN single point with band energies (14 atoms, 4×4×4 k-mesh, bands at 4 k-points): 14 s on 4 vCPUs (Intel Xeon).", "Our DFT code, r²SCAN DFPT permittivity and Born charges with their ground state (14 atoms, 3×3×3 k-mesh): 4.8 min on 16 vCPUs (Intel Xeon).", "Our DFT code, r²SCAN DFPT Γ-point phonons with their ground state (14 atoms, 3×3×3 k-mesh): 13 min on 16 vCPUs (Intel Xeon).", "pydefect, finite-size charge corrections, 6 runs: 2 to 3 s each on 4 vCPUs (AMD EPYC), summing to 15 s.", "Its runs, timed or not, include those on the perfect crystal, and any on an element, but not those behind its hull of competing phases."]}}